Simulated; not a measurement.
{"material": "amorphous Hf₀.₈Y₀.₂O₁.₃₈N₀.₃₅ on 4H-SiC", "family": "amorphous insulators on GaN and silicon carbide", "design": {"channel": "4H-SiC", "host": "Hf", "guest": "Y", "share": 0.2, "nitrogen": 0.2}, "what": "one periodic stack of partly crystallised Hf₀.₈Y₀.₂O₁.₃₈N₀.₃₅ and 4H-SiC(0001), with two interfaces", "formula": "Hf28Y7C120H24N15O56Si120", "method": "Quenched from the melt with the learned potential PET-MAD, and partly relaxed in r²SCAN with the channel's inner planes held. The barriers use this stack's line-up, HSE06 edges for the channel, and dielectric-dependent PBE0 edges for the vibrating glass. The channel is two mirrored halves, whose backs are capped with hydrogen and face each other across a gap.", "check_against_measurements": {"summary": "Barriers for holes were compared with 18 photoemission values from three groups, mostly of simple oxides on GaN. A change of insulator within one group's values was 0.63 eV off, against 1.03 eV for predicting no change, but among the metal oxides alone it was hardly better than predicting no change. Barriers for electrons failed the same check (1.6 eV off, no better than no change), and oxynitrides, the interface's own dipole and the other properties are unchecked.", "properties": {"barrier for holes": {"bar": "missed, with an error in a change of 0.63 eV, where 0.5 was allowed and predicting no change gives 1.03", "least_change_taken_as_resolved": "0.65 eV"}}, "failed": {"barrier for electrons": "an error in a change of 1.63 eV, against a bar of 0.50 and 1.60 for predicting no change"}}, "known_limit": "Against 12 measured cases on GaN and SiC, ten of this method's conduction edges were within about 0.8 eV, as often high as low. MgO's was about 3 eV too low, and that of an oxide of Al and Ti 1.5 eV too high. So a change in the barrier for electrons between insulators was no better than predicting none.", "caveats": ["By our own rule, a cell is partly crystallised if its cations' strongest Bragg peak is over half a perfect crystal's. Glassy ones have 0.15 to 0.4 of it, and some lie between.", "The hybrid's gaps of these glasses can miss those of real films by about 2 eV either way. Silica's is 9.9 eV against a measured 8.9 (Afanas'ev and Stesmans, 2000), and MgO's barriers on GaN are 2.3 eV for holes and 0.1 for electrons, against a measured 1.2 and 2.8 (Supardan and colleagues, 2019)."], "against_photoemission": "This very pair wasn't compared. In the check's HfO₂ on 4H-SiC, the insulator's conduction edge over the channel's valence edge is 0.23 eV above one group's measured value, and the barrier for holes is 0.57 eV above one group's measured value. Nitrogen moves the valence edge, and this design may miss by another amount.", "quench_ps": 13.8, "partly_crystallised": true, "strongest_bragg_peak_of_the_cations": 0.63, "barriers_ev": {"electrons": 0.633, "holes": 0.991}, "r2scan_gap_at_one_k_point_ev": 3.005, "largest_force_left_ev_angstrom": 0.351, "structure_from_learned_potential": {"lattice_angstrom": [[9.228, 5.328, 0.0], [-9.228, 5.328, 0.0], [0.0, 0.0, 44.027]], "sites_fractional": [["Si", 0.0027, 0.5063, 0.6224], ["Si", 0.1675, 0.8353, 0.6219], ["Si", 1.0, 0.9991, 0.6236], ["Si", 0.1596, 0.3298, 0.6229], ["Si", 0.3341, 0.6719, 0.623], ["Si", 0.3331, 0.1716, 0.622], ["Si", 0.4992, 0.5045, 0.6216], ["Si", 0.6671, 0.8358, 0.6219], ["Si", 0.5005, 0.0036, 0.6236], ["Si", 0.667, 0.3375, 0.6216], ["Si", 0.8325, 0.6704, 0.6215], ["Si", 0.8299, 0.1665, 0.6215], ["C", 0.1682, 0.6707, 0.6077], ["C", 0.3336, 0.003, 0.6088], ["C", 0.1638, 0.1661, 0.6087], ["C", 0.3289, 0.4995, 0.6091], ["C", 0.5017, 0.8377, 0.6084], ["C", 0.5002, 0.3375, 0.6079], ["C", 0.6664, 0.6695, 0.6076], ["C", 0.8351, 0.0015, 0.6085], ["C", 0.665, 0.1689, 0.608], ["C", 0.8337, 0.5039, 0.6083], ["C", 0.0006, 0.8351, 0.6084], ["C", 0.9973, 0.3348, 0.6084], ["Si", 0.167, 0.6675, 0.5652], ["Si", 0.3336, 0.0003, 0.5655], ["Si", 0.1658, 0.1663, 0.5654], ["Si", 0.3321, 0.4996, 0.5657], ["Si", 0.5003, 0.8343, 0.5655], ["Si", 0.5, 0.334, 0.5651], ["Si", 0.6665, 0.6671, 0.5649], ["Si", 0.8338, 0.0002, 0.5653], ["Si", 0.666, 0.1666, 0.5652], ["Si", 0.8334, 0.5007, 0.5652], ["Si", 0.0002, 0.8338, 0.5652], ["Si", 0.9997, 0.3337, 0.5654], ["C", 0.1667, 0.5, 0.5511], ["C", 0.3333, 0.8333, 0.5511], ["C", 0.1667, 1.0, 0.5511], ["C", 0.3333, 0.3333, 0.5511], ["C", 0.5, 0.6667, 0.5511], ["C", 0.5, 0.1667, 0.5511], ["C", 0.6667, 0.5, 0.5511], ["C", 0.8333, 0.8333, 0.5511], ["C", 0.6667, 1.0, 0.5511], ["C", 0.8333, 0.3333, 0.5511], ["C", 0.0, 0.6667, 0.5511], ["C", 0.0, 0.1667, 0.5511], ["Si", 0.1667, 0.5, 0.5081], ["Si", 0.3333, 0.8333, 0.5081], ["Si", 0.1667, 1.0, 0.5081], ["Si", 0.3333, 0.3333, 0.5081], ["Si", 0.5, 0.6667, 0.5081], ["Si", 0.5, 0.1667, 0.5081], ["Si", 0.6667, 0.5, 0.5081], ["Si", 0.8333, 0.8333, 0.5081], ["Si", 0.6667, 1.0, 0.5081], ["Si", 0.8333, 0.3333, 0.5081], ["Si", 0.0, 0.6667, 0.5081], ["Si", 0.0, 0.1667, 0.5081], ["C", 0.1667, 0.6667, 0.4937], ["C", 0.3333, 0.0, 0.4937], ["C", 0.1667, 0.1667, 0.4937], ["C", 0.3333, 0.5, 0.4937], ["C", 0.5, 0.8333, 0.4937], ["C", 0.5, 0.3333, 0.4937], ["C", 0.6667, 0.6667, 0.4937], ["C", 0.8333, 0.0, 0.4937], ["C", 0.6667, 0.1667, 0.4937], ["C", 0.8333, 0.5, 0.4937], ["C", 0.0, 0.8333, 0.4937], ["C", 0.0, 0.3333, 0.4937], ["Si", 0.1667, 0.6667, 0.4509], ["Si", 0.3333, 0.0, 0.4509], ["Si", 0.1667, 0.1667, 0.4509], ["Si", 0.3333, 0.5, 0.4509], ["Si", 0.5, 0.8333, 0.4509], ["Si", 0.5, 0.3333, 0.4509], ["Si", 0.6667, 0.6667, 0.4509], ["Si", 0.8333, 0.0, 0.4509], ["Si", 0.6667, 0.1667, 0.4509], ["Si", 0.8333, 0.5, 0.4509], ["Si", 0.0, 0.8333, 0.4509], ["Si", 0.0, 0.3333, 0.4509], ["C", 1.0, 0.5, 0.4367], ["C", 0.1667, 0.8333, 0.4367], ["C", 0.0, 0.0, 0.4367], ["C", 0.1667, 0.3333, 0.4367], ["C", 0.3333, 0.6667, 0.4367], ["C", 0.3333, 0.1667, 0.4367], ["C", 0.5, 0.5, 0.4367], ["C", 0.6667, 0.8333, 0.4367], ["C", 0.5, 1.0, 0.4367], ["C", 0.6667, 0.3333, 0.4367], ["C", 0.8333, 0.6667, 0.4367], ["C", 0.8333, 0.1667, 0.4367], ["Si", 1.0, 0.5, 0.3937], ["Si", 0.1667, 0.8333, 0.3937], ["Si", 0.0, 0.0, 0.3937], ["Si", 0.1667, 0.3333, 0.3937], ["Si", 0.3333, 0.6667, 0.3937], ["Si", 0.3333, 0.1667, 0.3937], ["Si", 0.5, 0.5, 0.3937], ["Si", 0.6667, 0.8333, 0.3937], ["Si", 0.5, 1.0, 0.3937], ["Si", 0.6667, 0.3333, 0.3937], ["Si", 0.8333, 0.6667, 0.3937], ["Si", 0.8333, 0.1667, 0.3937], ["C", 0.1667, 0.6667, 0.3794], ["C", 0.3333, 0.0, 0.3794], ["C", 0.1667, 0.1667, 0.3794], ["C", 0.3333, 0.5, 0.3794], ["C", 0.5, 0.8333, 0.3794], ["C", 0.5, 0.3333, 0.3794], ["C", 0.6667, 0.6667, 0.3794], ["C", 0.8333, 0.0, 0.3794], ["C", 0.6667, 0.1667, 0.3794], ["C", 0.8333, 0.5, 0.3794], ["C", 0.0, 0.8333, 0.3794], ["C", 0.0, 0.3333, 0.3794], ["H", 0.1667, 0.6667, 0.3551], ["H", 0.3333, 0.0, 0.3551], ["H", 0.1667, 0.1667, 0.3551], ["H", 0.3333, 0.5, 0.3551], ["H", 0.5, 0.8333, 0.3551], ["H", 0.5, 0.3333, 0.3551], ["H", 0.6667, 0.6667, 0.3551], ["H", 0.8333, 0.0, 0.3551], ["H", 0.6667, 0.1667, 0.3551], ["H", 0.8333, 0.5, 0.3551], ["H", 0.0, 0.8333, 0.3551], ["H", 0.0, 0.3333, 0.3551], ["Si", 0.9985, 0.4967, 0.9975], ["Si", 0.1655, 0.8339, 0.0018], ["Si", 0.0013, 0.9996, 0.9995], ["Si", 0.168, 0.3308, 0.002], ["Si", 0.3302, 0.6684, 0.9983], ["Si", 0.333, 0.1675, 0.0007], ["Si", 0.5023, 0.5003, 1.0], ["Si", 0.6604, 0.8318, 0.0009], ["Si", 0.4979, 0.0038, 0.0008], ["Si", 0.6657, 0.3371, 0.9987], ["Si", 0.8316, 0.6677, 0.9997], ["Si", 0.8345, 0.1674, 0.0], ["C", 0.1639, 0.6649, 0.0135], ["C", 0.3319, 0.0008, 0.0151], ["C", 0.1657, 0.1638, 0.0151], ["C", 0.3352, 0.503, 0.0135], ["C", 0.4955, 0.8346, 0.014], ["C", 0.4997, 0.3342, 0.0144], ["C", 0.6654, 0.6669, 0.0142], ["C", 0.8324, 0.9988, 0.0137], ["C", 0.6672, 0.1696, 0.0132], ["C", 0.8333, 0.5009, 0.013], ["C", 0.9984, 0.833, 0.0142], ["C", 0.0004, 0.333, 0.0141], ["Si", 0.166, 0.6658, 0.0568], ["Si", 0.3331, 0.0002, 0.0578], ["Si", 0.1662, 0.1657, 0.0576], ["Si", 0.334, 0.5011, 0.0569], ["Si", 0.4988, 0.8334, 0.0572], ["Si", 0.5002, 0.3337, 0.0573], ["Si", 0.6664, 0.6664, 0.0573], ["Si", 0.8335, 1.0, 0.057], ["Si", 0.667, 0.1675, 0.0569], ["Si", 0.8335, 0.5001, 0.0565], ["Si", 0.9995, 0.8332, 0.0573], ["Si", 0.9998, 0.3334, 0.0571], ["C", 0.1667, 0.5, 0.0714], ["C", 0.3333, 0.8333, 0.0714], ["C", 0.1667, 1.0, 0.0714], ["C", 0.3333, 0.3333, 0.0714], ["C", 0.5, 0.6667, 0.0714], ["C", 0.5, 0.1667, 0.0714], ["C", 0.6667, 0.5, 0.0714], ["C", 0.8333, 0.8333, 0.0714], ["C", 0.6667, 1.0, 0.0714], ["C", 0.8333, 0.3333, 0.0714], ["C", 0.0, 0.6667, 0.0714], ["C", 0.0, 0.1667, 0.0714], ["Si", 0.1667, 0.5, 0.1144], ["Si", 0.3333, 0.8333, 0.1144], ["Si", 0.1667, 1.0, 0.1144], ["Si", 0.3333, 0.3333, 0.1144], ["Si", 0.5, 0.6667, 0.1144], ["Si", 0.5, 0.1667, 0.1144], ["Si", 0.6667, 0.5, 0.1144], ["Si", 0.8333, 0.8333, 0.1144], ["Si", 0.6667, 1.0, 0.1144], ["Si", 0.8333, 0.3333, 0.1144], ["Si", 0.0, 0.6667, 0.1144], ["Si", 0.0, 0.1667, 0.1144], ["C", 0.1667, 0.6667, 0.1287], ["C", 0.3333, 0.0, 0.1287], ["C", 0.1667, 0.1667, 0.1287], ["C", 0.3333, 0.5, 0.1287], ["C", 0.5, 0.8333, 0.1287], ["C", 0.5, 0.3333, 0.1287], ["C", 0.6667, 0.6667, 0.1287], ["C", 0.8333, 0.0, 0.1287], ["C", 0.6667, 0.1667, 0.1287], ["C", 0.8333, 0.5, 0.1287], ["C", 0.0, 0.8333, 0.1287], ["C", 0.0, 0.3333, 0.1287], ["Si", 0.1667, 0.6667, 0.1716], ["Si", 0.3333, 0.0, 0.1716], ["Si", 0.1667, 0.1667, 0.1716], ["Si", 0.3333, 0.5, 0.1716], ["Si", 0.5, 0.8333, 0.1716], ["Si", 0.5, 0.3333, 0.1716], ["Si", 0.6667, 0.6667, 0.1716], ["Si", 0.8333, 0.0, 0.1716], ["Si", 0.6667, 0.1667, 0.1716], ["Si", 0.8333, 0.5, 0.1716], ["Si", 0.0, 0.8333, 0.1716], ["Si", 0.0, 0.3333, 0.1716], ["C", 1.0, 0.5, 0.1857], ["C", 0.1667, 0.8333, 0.1857], ["C", 0.0, 0.0, 0.1857], ["C", 0.1667, 0.3333, 0.1857], ["C", 0.3333, 0.6667, 0.1857], ["C", 0.3333, 0.1667, 0.1857], ["C", 0.5, 0.5, 0.1857], ["C", 0.6667, 0.8333, 0.1857], ["C", 0.5, 1.0, 0.1857], ["C", 0.6667, 0.3333, 0.1857], ["C", 0.8333, 0.6667, 0.1857], ["C", 0.8333, 0.1667, 0.1857], ["Si", 1.0, 0.5, 0.2288], ["Si", 0.1667, 0.8333, 0.2288], ["Si", 0.0, 0.0, 0.2288], ["Si", 0.1667, 0.3333, 0.2288], ["Si", 0.3333, 0.6667, 0.2288], ["Si", 0.3333, 0.1667, 0.2288], ["Si", 0.5, 0.5, 0.2288], ["Si", 0.6667, 0.8333, 0.2288], ["Si", 0.5, 1.0, 0.2288], ["Si", 0.6667, 0.3333, 0.2288], ["Si", 0.8333, 0.6667, 0.2288], ["Si", 0.8333, 0.1667, 0.2288], ["C", 0.1667, 0.6667, 0.2431], ["C", 0.3333, 0.0, 0.2431], ["C", 0.1667, 0.1667, 0.2431], ["C", 0.3333, 0.5, 0.2431], ["C", 0.5, 0.8333, 0.2431], ["C", 0.5, 0.3333, 0.2431], ["C", 0.6667, 0.6667, 0.2431], ["C", 0.8333, 0.0, 0.2431], ["C", 0.6667, 0.1667, 0.2431], ["C", 0.8333, 0.5, 0.2431], ["C", 0.0, 0.8333, 0.2431], ["C", 0.0, 0.3333, 0.2431], ["H", 0.1667, 0.6667, 0.2674], ["H", 0.3333, 0.0, 0.2674], ["H", 0.1667, 0.1667, 0.2674], ["H", 0.3333, 0.5, 0.2674], ["H", 0.5, 0.8333, 0.2674], ["H", 0.5, 0.3333, 0.2674], ["H", 0.6667, 0.6667, 0.2674], ["H", 0.8333, 0.0, 0.2674], ["H", 0.6667, 0.1667, 0.2674], ["H", 0.8333, 0.5, 0.2674], ["H", 0.0, 0.8333, 0.2674], ["H", 0.0, 0.3333, 0.2674], ["N", 0.8647, 0.1584, 0.7162], ["Hf", 0.49, 0.1829, 0.6855], ["N", 0.5199, 0.0047, 0.8381], ["N", 0.2013, 0.342, 0.9091], ["O", 0.5887, 0.7942, 0.8028], ["N", 0.364, 0.1809, 0.9056], ["O", 0.7907, 0.2222, 0.8442], ["Hf", 0.9322, 0.2869, 0.7594], ["N", 0.5017, 0.011, 0.6638], ["N", 0.0059, 0.9979, 0.9594], ["N", 0.1869, 0.3156, 0.7237], ["O", 0.0942, 0.7877, 0.7757], ["O", 0.6579, 0.2893, 0.7169], ["O", 0.888, 0.6177, 0.911], ["Hf", 0.0038, 0.8184, 0.6908], ["O", 0.2156, 0.3704, 0.8311], ["O", 0.1579, 0.8107, 0.7185], ["Hf", 0.8178, 0.9771, 0.9408], ["Hf", 0.9634, 0.7545, 0.8132], ["O", 0.3285, 0.743, 0.78], ["O", 0.5092, 0.5021, 0.9616], ["N", 0.1739, 0.806, 0.9044], ["Hf", 0.2496, 0.0097, 0.8772], ["O", 0.0029, 0.989, 0.6619], ["O", 0.9826, 0.9533, 0.8255], ["Hf", 0.0203, 0.6516, 0.8748], ["O", 0.1622, 0.8403, 0.8415], ["O", 0.299, 0.6699, 0.8373], ["O", 0.631, 0.0209, 0.7709], ["O", 0.8291, 0.6765, 0.9624], ["O", 0.1658, 0.8377, 0.6604], ["O", 0.491, 0.5793, 0.9069], ["O", 0.4019, 0.5255, 0.7726], ["O", 0.7898, 0.7998, 0.9131], ["Y", 0.3686, 0.3681, 0.8732], ["Hf", 0.3696, 0.3533, 0.7489], ["O", 0.3016, 0.6646, 0.7219], ["O", 0.0418, 0.9812, 0.7194], ["Y", 0.0184, 0.3973, 0.8313], ["N", 0.9375, 0.1741, 0.7982], ["Hf", 0.2059, 0.9927, 0.7507], ["O", 0.6686, 0.8206, 0.7151], ["O", 0.3657, 0.015, 0.7803], ["O", 0.7069, 0.2459, 0.9063], ["Hf", 0.3376, 0.8601, 0.8174], ["Hf", 0.682, 0.9942, 0.6914], ["O", 0.8355, 0.0873, 0.9036], ["Hf", 0.0066, 0.814, 0.9321], ["Hf", 0.6609, 0.659, 0.6902], ["O", 0.2147, 0.165, 0.7746], ["Hf", 0.6714, 0.5765, 0.9223], ["O", 0.7922, 0.6033, 0.7889], ["O", 0.5055, 0.522, 0.6589], ["N", 0.0659, 0.9883, 0.898], ["O", 0.1851, 0.324, 0.9652], ["Hf", 0.6631, 0.0786, 0.876], ["N", 0.325, 0.6713, 0.9584], ["O", 0.5009, 0.5074, 0.7163], ["Hf", 0.7649, 0.4833, 0.7514], ["O", 0.5097, 0.9593, 0.7191], ["Y", 0.9402, 0.337, 0.9223], ["O", 0.5491, 0.3449, 0.7655], ["O", 0.6528, 0.3394, 0.9614], ["Y", 0.86, 0.3598, 0.6898], ["Y", 0.5187, 0.7872, 0.7541], ["O", 0.4787, 0.9853, 0.9061], ["N", 0.8502, 0.7033, 0.8554], ["O", 0.0872, 0.4685, 0.7816], ["O", 0.6666, 0.3372, 0.6592], ["O", 0.6751, 0.8375, 0.6597], ["Hf", 0.5278, 0.184, 0.9309], ["O", 0.7308, 0.9427, 0.8544], ["O", 0.3367, 0.1685, 0.9635], ["O", 0.4826, 0.0123, 0.963], ["O", 0.26, 0.1518, 0.8456], ["O", 0.006, 0.5148, 0.6589], ["Hf", 0.1218, 0.1663, 0.8133], ["N", 0.336, 0.685, 0.6612], ["Hf", 0.1876, 0.167, 0.9315], ["Y", 0.3079, 0.4964, 0.6892], ["O", 0.1434, 0.3119, 0.6607], ["O", 0.02, 0.4699, 0.881], ["O", 0.9956, 0.4812, 0.961], ["O", 0.1687, 0.8412, 0.9637], ["O", 0.6491, 0.833, 0.9638], ["Hf", 0.3265, 0.8233, 0.6893], ["O", 0.6159, 0.4374, 0.8882], ["O", 0.7589, 0.3023, 0.7739], ["O", 0.3409, 0.1849, 0.659], ["O", 0.837, 0.1599, 0.9624], ["N", 0.9481, 0.483, 0.7339], ["Hf", 0.3385, 0.5044, 0.9385], ["O", 0.9546, 0.5643, 0.8299], ["N", 0.3713, 0.1346, 0.725], ["O", 0.8324, 0.6869, 0.6594], ["Hf", 0.4139, 0.5988, 0.8148], ["Hf", 0.1424, 0.6387, 0.7533], ["Hf", 0.5473, 0.1478, 0.7558], ["O", 0.8208, 0.6575, 0.716], ["Hf", 0.8773, 0.8945, 0.8694], ["O", 0.5143, 0.5104, 0.836], ["Y", 0.6969, 0.478, 0.8402], ["Hf", 0.7098, 0.0267, 0.8128], ["O", 0.8193, 0.1567, 0.6589], ["Hf", 0.3277, 0.8384, 0.9358], ["Hf", 0.0436, 0.1591, 0.698]]}, "structure_after_r2scan": {"lattice_angstrom": [[9.228, 5.328, 0.0], [-9.228, 5.328, 0.0], [0.0, 0.0, 44.027]], "sites_fractional": [["Si", 0.0019, 0.5036, 0.6226], ["Si", 0.1674, 0.8319, 0.6219], ["Si", 0.0, 0.9948, 0.6234], ["Si", 0.1572, 0.3251, 0.6225], ["Si", 0.3332, 0.6676, 0.6229], ["Si", 0.3324, 0.1678, 0.622], ["Si", 0.5009, 0.5009, 0.6221], ["Si", 0.6658, 0.8332, 0.6228], ["Si", 0.4975, 0.9972, 0.624], ["Si", 0.668, 0.3344, 0.6227], ["Si", 0.8325, 0.6674, 0.6216], ["Si", 0.8288, 0.1618, 0.6223], ["C", 0.1675, 0.6673, 0.6076], ["C", 0.3327, 0.9998, 0.6086], ["C", 0.1637, 0.163, 0.6084], ["C", 0.3294, 0.4956, 0.6095], ["C", 0.5009, 0.8337, 0.6084], ["C", 0.5011, 0.3343, 0.6084], ["C", 0.6663, 0.6675, 0.608], ["C", 0.8345, 0.9979, 0.6089], ["C", 0.6641, 0.1651, 0.6087], ["C", 0.8329, 0.5008, 0.6085], ["C", 0.0005, 0.8315, 0.6082], ["C", 0.9955, 0.3317, 0.6086], ["Si", 0.1669, 0.6669, 0.5652], ["Si", 0.3334, 0.9997, 0.5656], ["Si", 0.1658, 0.1657, 0.5654], ["Si", 0.3322, 0.4989, 0.5659], ["Si", 0.5003, 0.8338, 0.5656], ["Si", 0.5004, 0.3336, 0.5654], ["Si", 0.6665, 0.6669, 0.5652], ["Si", 0.8337, 0.9995, 0.5656], ["Si", 0.6658, 0.1661, 0.5657], ["Si", 0.8331, 0.5, 0.5654], ["Si", 0.0003, 0.8331, 0.5652], ["Si", 0.999, 0.333, 0.5655], ["C", 0.1667, 0.5, 0.5511], ["C", 0.3333, 0.8333, 0.5511], ["C", 0.1667, 1.0, 0.5511], ["C", 0.3333, 0.3333, 0.5511], ["C", 0.5, 0.6667, 0.5511], ["C", 0.5, 0.1667, 0.5511], ["C", 0.6667, 0.5, 0.5511], ["C", 0.8333, 0.8333, 0.5511], ["C", 0.6667, 1.0, 0.5511], ["C", 0.8333, 0.3333, 0.5511], ["C", 0.0, 0.6667, 0.5511], ["C", 0.0, 0.1667, 0.5511], ["Si", 0.1667, 0.5, 0.5081], ["Si", 0.3333, 0.8333, 0.5081], ["Si", 0.1667, 1.0, 0.5081], ["Si", 0.3333, 0.3333, 0.5081], ["Si", 0.5, 0.6667, 0.5081], ["Si", 0.5, 0.1667, 0.5081], ["Si", 0.6667, 0.5, 0.5081], ["Si", 0.8333, 0.8333, 0.5081], ["Si", 0.6667, 1.0, 0.5081], ["Si", 0.8333, 0.3333, 0.5081], ["Si", 0.0, 0.6667, 0.5081], ["Si", 0.0, 0.1667, 0.5081], ["C", 0.1667, 0.6667, 0.4937], ["C", 0.3333, 0.0, 0.4937], ["C", 0.1667, 0.1667, 0.4937], ["C", 0.3333, 0.5, 0.4937], ["C", 0.5, 0.8333, 0.4937], ["C", 0.5, 0.3333, 0.4937], ["C", 0.6667, 0.6667, 0.4937], ["C", 0.8333, 0.0, 0.4937], ["C", 0.6667, 0.1667, 0.4937], ["C", 0.8333, 0.5, 0.4937], ["C", 0.0, 0.8333, 0.4937], ["C", 0.0, 0.3333, 0.4937], ["Si", 0.1667, 0.6667, 0.4509], ["Si", 0.3333, 0.0, 0.4509], ["Si", 0.1667, 0.1667, 0.4509], ["Si", 0.3333, 0.5, 0.4509], ["Si", 0.5, 0.8333, 0.4509], ["Si", 0.5, 0.3333, 0.4509], ["Si", 0.6667, 0.6667, 0.4509], ["Si", 0.8333, 0.0, 0.4509], ["Si", 0.6667, 0.1667, 0.4509], ["Si", 0.8333, 0.5, 0.4509], ["Si", 0.0, 0.8333, 0.4509], ["Si", 0.0, 0.3333, 0.4509], ["C", 1.0, 0.5, 0.4367], ["C", 0.1667, 0.8333, 0.4367], ["C", 0.0, 0.0, 0.4367], ["C", 0.1667, 0.3333, 0.4367], ["C", 0.3333, 0.6667, 0.4367], ["C", 0.3333, 0.1667, 0.4367], ["C", 0.5, 0.5, 0.4367], ["C", 0.6667, 0.8333, 0.4367], ["C", 0.5, 1.0, 0.4367], ["C", 0.6667, 0.3333, 0.4367], ["C", 0.8333, 0.6667, 0.4367], ["C", 0.8333, 0.1667, 0.4367], ["Si", 1.0, 0.5, 0.3937], ["Si", 0.1667, 0.8333, 0.3937], ["Si", 0.0, 0.0, 0.3937], ["Si", 0.1667, 0.3333, 0.3937], ["Si", 0.3333, 0.6667, 0.3937], ["Si", 0.3333, 0.1667, 0.3937], ["Si", 0.5, 0.5, 0.3937], ["Si", 0.6667, 0.8333, 0.3937], ["Si", 0.5, 1.0, 0.3937], ["Si", 0.6667, 0.3333, 0.3937], ["Si", 0.8333, 0.6667, 0.3937], ["Si", 0.8333, 0.1667, 0.3937], ["C", 0.1667, 0.6667, 0.3794], ["C", 0.3333, 0.0, 0.3794], ["C", 0.1667, 0.1667, 0.3794], ["C", 0.3333, 0.5, 0.3794], ["C", 0.5, 0.8333, 0.3794], ["C", 0.5, 0.3333, 0.3794], ["C", 0.6667, 0.6667, 0.3794], ["C", 0.8333, 0.0, 0.3794], ["C", 0.6667, 0.1667, 0.3794], ["C", 0.8333, 0.5, 0.3794], ["C", 0.0, 0.8333, 0.3794], ["C", 0.0, 0.3333, 0.3794], ["H", 0.1667, 0.6667, 0.3551], ["H", 0.3333, 0.0, 0.3551], ["H", 0.1667, 0.1667, 0.3551], ["H", 0.3333, 0.5, 0.3551], ["H", 0.5, 0.8333, 0.3551], ["H", 0.5, 0.3333, 0.3551], ["H", 0.6667, 0.6667, 0.3551], ["H", 0.8333, 0.0, 0.3551], ["H", 0.6667, 0.1667, 0.3551], ["H", 0.8333, 0.5, 0.3551], ["H", 0.0, 0.8333, 0.3551], ["H", 0.0, 0.3333, 0.3551], ["Si", 0.9991, 0.496, 0.9979], ["Si", 0.1686, 0.8343, 0.0016], ["Si", 0.0022, 0.9987, 0.9992], ["Si", 0.1684, 0.3314, 0.0013], ["Si", 0.3322, 0.6687, 0.9975], ["Si", 0.3342, 0.1687, 0.0006], ["Si", 0.5026, 0.5001, 0.0006], ["Si", 0.6623, 0.8319, 0.0008], ["Si", 0.5006, 0.0059, 0.9997], ["Si", 0.6669, 0.3383, 0.9986], ["Si", 0.8334, 0.667, 0.0006], ["Si", 0.8364, 0.1656, 0.9998], ["C", 0.1658, 0.665, 0.0133], ["C", 0.3343, 0.0019, 0.0147], ["C", 0.1664, 0.1647, 0.0148], ["C", 0.3356, 0.503, 0.0134], ["C", 0.4974, 0.8358, 0.0135], ["C", 0.501, 0.3342, 0.0146], ["C", 0.6666, 0.6671, 0.0145], ["C", 0.8335, 0.9979, 0.0141], ["C", 0.6695, 0.1705, 0.0126], ["C", 0.8343, 0.5004, 0.0135], ["C", 0.0011, 0.833, 0.0143], ["C", 0.0011, 0.3322, 0.0142], ["Si", 0.1664, 0.6658, 0.0566], ["Si", 0.3336, 0.0003, 0.0574], ["Si", 0.1661, 0.1657, 0.0574], ["Si", 0.3339, 0.5011, 0.0568], ["Si", 0.4988, 0.8336, 0.0568], ["Si", 0.5003, 0.3336, 0.0572], ["Si", 0.6665, 0.6665, 0.0573], ["Si", 0.8338, 0.9997, 0.057], ["Si", 0.6672, 0.1676, 0.0566], ["Si", 0.8335, 0.4997, 0.0566], ["Si", 0.0001, 0.8333, 0.0573], ["Si", 1.0, 0.3331, 0.057], ["C", 0.1667, 0.5, 0.0714], ["C", 0.3333, 0.8333, 0.0714], ["C", 0.1667, 1.0, 0.0714], ["C", 0.3333, 0.3333, 0.0714], ["C", 0.5, 0.6667, 0.0714], ["C", 0.5, 0.1667, 0.0714], ["C", 0.6667, 0.5, 0.0714], ["C", 0.8333, 0.8333, 0.0714], ["C", 0.6667, 1.0, 0.0714], ["C", 0.8333, 0.3333, 0.0714], ["C", 0.0, 0.6667, 0.0714], ["C", 0.0, 0.1667, 0.0714], ["Si", 0.1667, 0.5, 0.1144], ["Si", 0.3333, 0.8333, 0.1144], ["Si", 0.1667, 1.0, 0.1144], ["Si", 0.3333, 0.3333, 0.1144], ["Si", 0.5, 0.6667, 0.1144], ["Si", 0.5, 0.1667, 0.1144], ["Si", 0.6667, 0.5, 0.1144], ["Si", 0.8333, 0.8333, 0.1144], ["Si", 0.6667, 1.0, 0.1144], ["Si", 0.8333, 0.3333, 0.1144], ["Si", 0.0, 0.6667, 0.1144], ["Si", 0.0, 0.1667, 0.1144], ["C", 0.1667, 0.6667, 0.1287], ["C", 0.3333, 0.0, 0.1287], ["C", 0.1667, 0.1667, 0.1287], ["C", 0.3333, 0.5, 0.1287], ["C", 0.5, 0.8333, 0.1287], ["C", 0.5, 0.3333, 0.1287], ["C", 0.6667, 0.6667, 0.1287], ["C", 0.8333, 0.0, 0.1287], ["C", 0.6667, 0.1667, 0.1287], ["C", 0.8333, 0.5, 0.1287], ["C", 0.0, 0.8333, 0.1287], ["C", 0.0, 0.3333, 0.1287], ["Si", 0.1667, 0.6667, 0.1716], ["Si", 0.3333, 0.0, 0.1716], ["Si", 0.1667, 0.1667, 0.1716], ["Si", 0.3333, 0.5, 0.1716], ["Si", 0.5, 0.8333, 0.1716], ["Si", 0.5, 0.3333, 0.1716], ["Si", 0.6667, 0.6667, 0.1716], ["Si", 0.8333, 0.0, 0.1716], ["Si", 0.6667, 0.1667, 0.1716], ["Si", 0.8333, 0.5, 0.1716], ["Si", 0.0, 0.8333, 0.1716], ["Si", 0.0, 0.3333, 0.1716], ["C", 1.0, 0.5, 0.1857], ["C", 0.1667, 0.8333, 0.1857], ["C", 0.0, 0.0, 0.1857], ["C", 0.1667, 0.3333, 0.1857], ["C", 0.3333, 0.6667, 0.1857], ["C", 0.3333, 0.1667, 0.1857], ["C", 0.5, 0.5, 0.1857], ["C", 0.6667, 0.8333, 0.1857], ["C", 0.5, 1.0, 0.1857], ["C", 0.6667, 0.3333, 0.1857], ["C", 0.8333, 0.6667, 0.1857], ["C", 0.8333, 0.1667, 0.1857], ["Si", 1.0, 0.5, 0.2288], ["Si", 0.1667, 0.8333, 0.2288], ["Si", 0.0, 0.0, 0.2288], ["Si", 0.1667, 0.3333, 0.2288], ["Si", 0.3333, 0.6667, 0.2288], ["Si", 0.3333, 0.1667, 0.2288], ["Si", 0.5, 0.5, 0.2288], ["Si", 0.6667, 0.8333, 0.2288], ["Si", 0.5, 1.0, 0.2288], ["Si", 0.6667, 0.3333, 0.2288], ["Si", 0.8333, 0.6667, 0.2288], ["Si", 0.8333, 0.1667, 0.2288], ["C", 0.1667, 0.6667, 0.2431], ["C", 0.3333, 0.0, 0.2431], ["C", 0.1667, 0.1667, 0.2431], ["C", 0.3333, 0.5, 0.2431], ["C", 0.5, 0.8333, 0.2431], ["C", 0.5, 0.3333, 0.2431], ["C", 0.6667, 0.6667, 0.2431], ["C", 0.8333, 0.0, 0.2431], ["C", 0.6667, 0.1667, 0.2431], ["C", 0.8333, 0.5, 0.2431], ["C", 0.0, 0.8333, 0.2431], ["C", 0.0, 0.3333, 0.2431], ["H", 0.1667, 0.6667, 0.2674], ["H", 0.3333, 0.0, 0.2674], ["H", 0.1667, 0.1667, 0.2674], ["H", 0.3333, 0.5, 0.2674], ["H", 0.5, 0.8333, 0.2674], ["H", 0.5, 0.3333, 0.2674], ["H", 0.6667, 0.6667, 0.2674], ["H", 0.8333, 0.0, 0.2674], ["H", 0.6667, 0.1667, 0.2674], ["H", 0.8333, 0.5, 0.2674], ["H", 0.0, 0.8333, 0.2674], ["H", 0.0, 0.3333, 0.2674], ["N", 0.8974, 0.1588, 0.7177], ["Hf", 0.4914, 0.1683, 0.6841], ["N", 0.5482, 0.9855, 0.8318], ["N", 0.2097, 0.3347, 0.9085], ["O", 0.6002, 0.7579, 0.7976], ["N", 0.3554, 0.1628, 0.9057], ["O", 0.7759, 0.2638, 0.849], ["Hf", 0.8969, 0.2495, 0.7622], ["N", 0.4907, 0.9951, 0.6639], ["N", 0.005, 0.9912, 0.9593], ["N", 0.2249, 0.2934, 0.7176], ["O", 0.0974, 0.7612, 0.7762], ["O", 0.6603, 0.1766, 0.7109], ["O", 0.8929, 0.6044, 0.9127], ["Hf", 0.0065, 0.8027, 0.6906], ["O", 0.2262, 0.3569, 0.8309], ["O", 0.1489, 0.78, 0.7187], ["Hf", 0.8199, 0.969, 0.9396], ["Hf", 0.9772, 0.7395, 0.8149], ["O", 0.3328, 0.7115, 0.7798], ["O", 0.5092, 0.5027, 0.9626], ["N", 0.1777, 0.7951, 0.9053], ["Hf", 0.2514, 0.9928, 0.8775], ["O", 0.0051, 0.9796, 0.6613], ["O", 0.9919, 0.9355, 0.8257], ["Hf", 0.0284, 0.6358, 0.8768], ["O", 0.1816, 0.8266, 0.8417], ["O", 0.3316, 0.659, 0.8383], ["O", 0.6845, 0.0358, 0.7662], ["O", 0.8321, 0.6724, 0.9634], ["O", 0.1668, 0.8305, 0.6602], ["O", 0.5029, 0.5676, 0.9068], ["O", 0.3944, 0.4821, 0.7741], ["O", 0.7935, 0.787, 0.9137], ["Y", 0.3771, 0.3503, 0.8741], ["Hf", 0.3753, 0.328, 0.7464], ["O", 0.2804, 0.6232, 0.7214], ["O", 0.053, 0.9657, 0.7195], ["Y", 0.0208, 0.3768, 0.8327], ["N", 0.9364, 0.155, 0.8028], ["Hf", 0.2093, 0.9647, 0.7501], ["O", 0.7019, 0.8323, 0.7167], ["O", 0.3772, 0.9903, 0.7793], ["O", 0.7236, 0.2278, 0.9092], ["Hf", 0.3515, 0.8369, 0.8164], ["Hf", 0.6887, 0.9977, 0.6956], ["O", 0.8465, 0.0792, 0.902], ["Hf", 0.01, 0.8036, 0.9325], ["Hf", 0.6689, 0.6658, 0.6901], ["O", 0.2258, 0.1464, 0.7741], ["Hf", 0.6774, 0.5632, 0.9258], ["O", 0.7947, 0.5829, 0.7933], ["O", 0.5122, 0.5157, 0.6596], ["N", 0.0674, 0.9734, 0.8983], ["O", 0.1832, 0.3277, 0.9644], ["Hf", 0.6776, 0.0805, 0.8728], ["N", 0.3316, 0.6733, 0.9574], ["O", 0.5052, 0.5453, 0.7187], ["Hf", 0.7785, 0.49, 0.7527], ["O", 0.4952, 0.9001, 0.7209], ["Y", 0.9532, 0.3293, 0.9241], ["O", 0.5741, 0.3428, 0.7421], ["O", 0.6554, 0.3474, 0.9612], ["Y", 0.8732, 0.3465, 0.6897], ["Y", 0.5055, 0.7241, 0.7488], ["O", 0.4794, 0.9891, 0.9008], ["N", 0.8617, 0.6846, 0.8571], ["O", 0.0727, 0.4343, 0.7824], ["O", 0.6704, 0.3324, 0.6606], ["O", 0.6706, 0.8338, 0.6607], ["Hf", 0.5447, 0.2016, 0.9272], ["O", 0.7538, 0.9461, 0.8534], ["O", 0.3372, 0.1733, 0.9636], ["O", 0.4905, 0.0185, 0.9617], ["O", 0.2658, 0.1362, 0.8453], ["O", 0.0036, 0.5127, 0.6592], ["Hf", 0.1305, 0.1512, 0.8128], ["N", 0.3338, 0.6746, 0.661], ["Hf", 0.1884, 0.1586, 0.9313], ["Y", 0.313, 0.4841, 0.6866], ["O", 0.1347, 0.3029, 0.6599], ["O", 0.0374, 0.4599, 0.8827], ["O", 0.9952, 0.4785, 0.9616], ["O", 0.1767, 0.8414, 0.9636], ["O", 0.6532, 0.8311, 0.9637], ["Hf", 0.3231, 0.8071, 0.69], ["O", 0.61, 0.3945, 0.8977], ["O", 0.7328, 0.2922, 0.7758], ["O", 0.3398, 0.1767, 0.659], ["O", 0.843, 0.1521, 0.9625], ["N", 0.9358, 0.4563, 0.7356], ["Hf", 0.3446, 0.5032, 0.9372], ["O", 0.9763, 0.5558, 0.8311], ["N", 0.3734, 0.0907, 0.7235], ["O", 0.8342, 0.6823, 0.6594], ["Hf", 0.4228, 0.5655, 0.8154], ["Hf", 0.1391, 0.6057, 0.7543], ["Hf", 0.5533, 0.1195, 0.7532], ["O", 0.8229, 0.646, 0.7163], ["Hf", 0.8827, 0.8768, 0.8701], ["O", 0.5299, 0.4832, 0.837], ["Y", 0.719, 0.4479, 0.8401], ["Hf", 0.7096, 0.9713, 0.8087], ["O", 0.8178, 0.147, 0.6597], ["Hf", 0.3404, 0.8449, 0.9353], ["Hf", 0.0563, 0.142, 0.6965]]}, "definitions": "The barrier for holes is the channel's valence edge less the insulator's, and that for electrons is the insulator's conduction edge less the channel's. By our own rule, the glass's valence edge passes over one filled level for every 20 anions, which in oxides usually puts it 0.2 to 0.7 eV under the highest, and with nitrogen can put it further. Its conduction edge passes over up to as many empty levels that are spread over fewer than ten atoms.", "run_times": ["r²SCAN and HSE06 on the channel's crystal (8 atoms): 8 s on 16 vCPUs (Intel Xeon).", "melt, quench and vibrations of the glass with PET-MAD, 6 runs (101 atoms): 1,137 to 1,659 s each on 4 vCPUs (AMD EPYC, Intel Xeon).", "r²SCAN relaxation of the glass in the DFT code, 6 runs (101 atoms): 248 to 1,466 s each on 16 vCPUs (Intel Xeon).", "levels of the glass in the DFT code, once with HSE06 and twice with dielectric-dependent PBE0, 6 runs (101 atoms): 626 to 1,851 s each on 16 vCPUs (Intel Xeon).", "melt and quench of the insulator on the channel with PET-MAD, 10 runs (274 atoms): 930 to 1,544 s each on 16 vCPUs (AMD EPYC, Intel Xeon).", "r²SCAN relaxation of the stack in the DFT code, 10 runs (370 atoms): 264 to 999 s each on 16 vCPUs (Intel Xeon)."]}